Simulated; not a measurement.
{"property": "binding of a point defect to a dislocation", "host": "AlAs", "host_structure": "zinc-blende", "dislocation": "30° Shockley partial", "burgers_vector": "1/6⟨112⟩, 2.32 Å long", "line": "⟨110⟩", "glide_plane": "{111}", "core": "As core", "form": "glide set, with its core atoms paired along the line", "defect": "Ga in place of Al", "series": ["Substitutes for Al, and its vacancy, at the 30° Shockley partial (As core) in AlAs, by defect", "Ga in place of Al at the dislocations of AlAs, by dislocation"], "definition": "The defect's energy in the perfect crystal less that at its best place found at the core, each over the same cell without it, so that a positive value means attraction. The defect is defined by the atoms added and removed, and may take any shape. The main value has the Fermi level at the middle of each method's own gap, and on each side the charge that HSE06 makes stable there, among those found. The cores' own bands keep their filling.", "cell": "A periodic cell of 576 atoms, 16.1 Å long along the line, has two straight dislocations of opposite sign, joined by a ribbon of intrinsic stacking fault. Each lies 19 Å from the nearest other, and the cell was strained to cancel its mean stress, except along the line. The two cores are chemically unlike, and can carry opposite charges, which shifts each one's electrostatic potential. One dislocation takes the defect.", "method": "Plane-wave PAW DFT in our DFT code, at 0 K, with no vibrations or spin–orbit coupling. Every run has a cutoff of 330 eV (the middle of its fade, and below the program's default for many elements), with our DFT code's larger frozen core for As, and Gaussian smearing of 0.01 eV. r²SCAN relaxed the structures, at its own lattice. The values in HSE06 and a dielectric-dependent r²SCAN hybrid (12.1% exact exchange, which is 1/ε∞ in r²SCAN) are single points on those. Each supercell's energy follows our DFT code's search for lower electronic states, magnetic ones included. The reference is a perfect supercell of 576 atoms with the same length along the line. Forces are under 0.02 eV/Å, at the k-point (¼, ¼, ¼). Charged cells have Kumagai and Oba's correction, with r²SCAN's static permittivity (a mean of 10.3), and the two cells are aligned by the potential at the atoms farthest from the cores. A charge counts only where our own test finds its carriers bound to the defect, and not spread through the cell or along a core. A carrier that only a hybrid's own relaxation would trap is missed.", "search": "At the core the learned potential PET-MAD made 67 relaxations, from unlike sites and from random leaps. At each charge of the main search another learned potential relaxed 47 starts. DFT relaxed 17 structures: the lowest of those and some sites picked for their strain or bonding, and at other charges its own lowest and some with a bond opened. The perfect crystal was searched likewise, with 3 in DFT.", "known_errors": "This kind of calculation missed its small check against measurements. In Si, r²SCAN binds neutral O 44% and neutral B 90% more strongly than measured, and neutral Au 53% more weakly, though measurements average over sites. A weaker check of sites, mostly against images of nitride alloys, passed with 9 of 10: in eight cases in GaN, AlN and diamond (four from one experiment) r²SCAN puts the solute on the observed side of the core, as its size alone would, and in GaN it picks the dislocation that gathers more Al, but not the one that gathers more Mg. Binding energies in other hosts, and the charge levels, are unchecked. In 15 repeats, a cell with 1.8 times the atoms changed r²SCAN's binding by 0.025 eV (3%) on average, and by up to 0.08 eV (20%) for a charged dopant in GaAs. In 5, a longer line changed it by 0.016 eV (1%) on average. In 29 random cases, two searches from different seeds, one twice as wide and neither with exchanges of atoms, gave main values within 0.05 eV in 25. For a vacancy and an interstitial in SiC they differed by 0.6 and 0.7 eV (19 and 66%). In 6 cases the energy at some charge differed by over 0.1 eV, so the other charges and the levels are less sure. On 67 bindings in 14 semiconductors, r²SCAN in VASP differed by 0.024 eV (2%) on average, and at most by 0.18 eV (43%), for Cu in InP. That leaves out five in which VASP ended in another spin state, and those in which it gave no value. In 58 tests of r²SCAN, PBEsol and RPBE on small cells, these settings gave forces within 0.5% of those at 600 eV with the default cores.", "charge": {"at_the_core": 0, "in_the_perfect_crystal": 0}, "binding_energy_eV": {"r²SCAN": 0.03, "HSE06": 0.03, "dielectric-dependent r²SCAN hybrid": 0.03}, "by_charge": {"+2": {"r²SCAN at the core": "changes the other dislocation's bonds, probably by passing carriers to it", "r²SCAN in the perfect crystal": "leaves holes in a band"}, "0": {"r²SCAN at the core": "4 As at 2.41–2.49 Å, 0.0 μB", "r²SCAN in the perfect crystal": "4 As at 2.46 Å, 0.0 μB", "binding_eV": {"r²SCAN": 0.03, "HSE06": 0.03}}, "−2": {"r²SCAN at the core": "4 As at 2.41–2.49 Å, 0.0 μB, but not stable while the clean core is neutral, so the core itself may hold these carriers", "r²SCAN in the perfect crystal": "leaves electrons in a band"}}, "charge_levels": {"about": "Transitions between the charges that count, in eV above the perfect crystal's valence edge, so with no shallow, hydrogen-like ones. HSE06 has only the charges that r²SCAN makes stable, or nearly so, in or near its gap, at the core or in the crystal. The core's are given only within the window in which the clean core stays neutral, as judged by the clean array's bands and by opening a bond to trap two carriers.", "r²SCAN": {"crystal's_gap": 1.81, "in_the_perfect_crystal": "none found", "window": [0.69, 1.05], "at_the_core": "none found", "binding_eV_with_the_Fermi_level_at_the_window's_ends": [0.03, 0.03]}, "HSE06": {"crystal's_gap": 2.09, "in_the_perfect_crystal": "none found", "window": [0.68, 1.34], "at_the_core": "none found", "binding_eV_with_the_Fermi_level_at_the_window's_ends": [0.03, 0.03]}}, "by_place": {"about": "r²SCAN's binding at each unlike place that it relaxed, with the charge 0 there and in the perfect crystal. It leaves out 1 where the defect didn't hold that charge or the other dislocation changed, which may be lower.", "columns": ["x from the core's middle (Å)", "y", "the clean site's volume (% over the crystal's)", "nearest atoms", "binding (eV)"], "rows": [[-0.2, -3.3, 0.0, "4 As at 2.41–2.49 Å", 0.03], [-0.2, -3.3, 0.6, "4 As at 2.44–2.48 Å", 0.03], [2.0, 0.1, -0.8, "4 As at 2.43–2.48 Å", 0.03], [1.0, -6.6, -2.7, "4 As at 2.42–2.45 Å", 0.0], [1.9, 0.1, 7.8, "4 As at 2.47–2.54 Å", 0.0], [-8.9, 10.0, 0.1, "4 As at 2.46–2.47 Å", 0.0, "between the dislocations"]]}, "structures_in_r²SCAN": {"about": "Of the main states. Atoms are given in Å from the guest, with z along the line, and at the core y normal to {111}. The crystal's nearest neighbours are 2.46 Å apart. A Löwdin charge depends on its basis, and suits only a comparison of the two places.", "clean_core": {"period_ang": 8.03, "in_8.03_ang_of_line": {"rings_of_3_4_5_or_7_atoms": {"5": 3}, "atoms_without_their_four_usual_neighbours": {"As bonded to 3 Al and 1 As": 2}}, "shortest_and_longest_bonds_ang": {"Al–As": [2.41, 2.55], "As–As": [2.53, 2.53]}, "least_and_greatest_bond_angle_deg": [91, 125]}, "at_the_core": {"ang_from_the_core's_middle": 3.3, "side": "the extra half-plane's (compressed)", "clean_site's_Voronoi_volume_percent_over_the_crystal's": 0.0, "clean_site's_neighbours": {"As": 4}, "nearest_atoms": "4 As at 2.41–2.49 Å", "ang_off_its_site": 0.0, "host_atoms_that_moved_over_0.3_bonds": 0, "Lowdin_charge_e": 0.1, "moment_added_to_the_cell_muB": 0.0, "atoms": ["Ga 0.00 0.00 0.00", "As 1.24 -0.88 1.87", "As -2.31 -0.76 0.08", "As 0.00 2.41 0.62", "As 1.11 -0.65 -2.14", "Al 0.02 0.00 3.79", "Al 3.48 0.09 1.67", "Al -3.36 0.12 -1.92", "Al -2.30 -3.20 0.00", "As 0.06 2.40 3.15", "Al 1.20 -3.30 1.86", "Al 1.15 -3.14 -2.15", "Al 2.12 3.40 -0.36", "Al -3.43 0.11 2.11", "Al -2.17 3.45 0.32", "Al 3.42 0.13 -2.33", "Al 0.02 0.00 -4.24"]}, "in_the_perfect_crystal": {"nearest_atoms": "4 As at 2.46 Å", "ang_off_its_site": 0.0, "host_atoms_that_moved_over_0.3_bonds": 0, "Lowdin_charge_e": 0.12, "moment_added_to_the_cell_muB": 0.0, "relaxation_volume_from_the_cell's_pressure_ang3": -0.2, "atoms": ["Ga 0.00 0.00 0.00", "As 0.00 2.46 0.00", "As -2.32 -0.82 0.00", "As 1.16 -0.82 -2.01", "As 1.16 -0.82 2.01", "Al 2.32 3.28 0.00", "Al 3.48 0.00 -2.01", "Al 3.48 0.00 2.01", "Al 1.16 -3.28 -2.01", "Al 1.16 -3.28 2.01", "Al -1.16 3.28 2.01", "Al -3.48 0.00 2.01", "Al -2.32 -3.28 0.00", "Al -1.16 3.28 -2.01", "Al -3.48 0.00 -2.01", "Al 0.00 0.00 -4.02", "Al 0.00 0.00 4.02"]}}, "run_times": ["r²SCAN relaxation of the host alone in the dipole's cell, with a search for lower electronic states, in our DFT code (576 atoms): 28 s on one H100.", "a search of a defect's sites and shapes, with the learned potential PET-MAD, 2 runs (576 atoms): 134 to 207 s each on 16 vCPUs (AMD EPYC, Intel Xeon).", "r²SCAN relaxation of the defect in the dipole's cell, with a search for lower electronic states, in our DFT code, 17 runs (576 atoms): 28 to 147 s each on one H100.", "relaxations with a learned potential, and not DFT, 6 runs (576 atoms): 4 to 11 s each on one shared H100.", "r²SCAN relaxation of the host after the guest has left, in the dipole's cell, with a search for lower electronic states, in our DFT code, 2 runs (576 atoms): 39 to 42 s each on one H100.", "HSE06 single point of the defect in the dipole's cell, with a search for lower electronic states, in our DFT code, 3 runs (576 atoms): 49 to 50 s each on one H100.", "HSE06 single point of the host alone in the dipole's cell, with a search for lower electronic states, in our DFT code (576 atoms): 48 s on one H100.", "r²SCAN relaxation of carriers that the clean core traps, in the dipole's cell, with a search for lower electronic states, in our DFT code, 2 runs (576 atoms): 32 to 42 s each on one H100.", "HSE06 single point of carriers that the clean core traps, in the dipole's cell, with a search for lower electronic states, in our DFT code (576 atoms): 60 s on one H100.", "dielectric-dependent r²SCAN hybrid single point of the defect in the dipole's cell, with a search for lower electronic states, in our DFT code (576 atoms): 69 s on one H100.", "dielectric-dependent r²SCAN hybrid single point of the host alone in the dipole's cell, with a search for lower electronic states, in our DFT code (576 atoms): 67 s on one H100.", "r²SCAN relaxation of the host alone in the perfect supercell, with a search for lower electronic states, in our DFT code (576 atoms): 24 s on one H100.", "r²SCAN relaxation of the defect in the perfect supercell, with a search for lower electronic states, in our DFT code, 3 runs (576 atoms): 27 to 36 s each on one H100.", "HSE06 single point of the defect in the perfect supercell, with a search for lower electronic states, in our DFT code (576 atoms): 49 s on one H100.", "HSE06 single point of the host alone in the perfect supercell, with a search for lower electronic states, in our DFT code (576 atoms): 50 s on one H100.", "dielectric-dependent r²SCAN hybrid single point of the defect in the perfect supercell, with a search for lower electronic states, in our DFT code (576 atoms): 71 s on one H100.", "dielectric-dependent r²SCAN hybrid single point of the host alone in the perfect supercell, with a search for lower electronic states, in our DFT code (576 atoms): 72 s on one H100."]}